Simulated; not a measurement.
{"formula": "Ca2SnO4", "space_group": "Cmce", "property": "dielectric response", "method": {"name": "r²SCAN perturbation theory, at 0 K", "program": "dft", "known_error": "In our tests against measurements, in r²SCAN, electronic permittivities of main-group and closed-shell compounds were typically 4% too high (65 crystals)."}, "notes": ["The indices and the reflectance, at normal incidence, hold well below the gap and above the vibrations, and the polarisability is by Clausius and Mossotti's relation. A single permittivity is a mean over directions, and the single index and the reflectance follow from the mean electronic permittivity. The principal indices are listed lowest first, and the birefringence is their spread.", "Tensors have x along a and y in the plane of a and b, and a Born tensor is that of the atom at its site's listed position, with a row for each direction of the field. An element's sites are numbered in the structure's order.", "The listed frequencies are harmonic, at Γ and transverse, with each degenerate set given once, and a negative one is imaginary. Stability away from Γ wasn't calculated.", "The values leave out spin–orbit coupling.", "The remaining notes are on the crystal's structure and ground state.", "The gap in r²SCAN is typically 20 to 30% too narrow, by our tests."], "structure": {"cell": {"a": 5.608, "b": 11.781, "c": 5.741}, "sites": [["Ca", "8f", 0, 0.1518, 0.4886], ["Sn", "4a", 0, 0, 0], ["O", "8e", 0.25, 0.4616, 0.25], ["O", "8f", 0, 0.1674, 0.0916]], "relaxed_in": "r²SCAN", "starting_structure": "a guess, made by putting other elements into another crystal's structure, and relaxing or resizing it with learned potentials"}, "values": {"static_permittivity": null, "electronic_permittivity": 3.61, "ionic_permittivity": null, "refractive_index": 1.9, "principal_refractive_indices": [1.876, 1.905, 1.915], "birefringence": 0.039, "reflectance_below_the_gap": 0.096, "electronic_polarisability_Å3_per_formula_unit": 10.5, "static_permittivity_tensor": null, "electronic_permittivity_tensor": [[3.52, 0, 0], [0, 3.63, 0], [0, 0, 3.67]], "born_charges_e": [{"site": "Ca", "mean": 2.38, "tensor": [[2.22, 0, 0], [0, 2.51, 0.05], [0, -0.05, 2.43]]}, {"site": "Sn", "mean": 4.02, "tensor": [[4.06, 0, 0], [0, 3.7, 0.21], [0, -0.25, 4.28]]}, {"site": "O1", "mean": -2.22, "tensor": [[-2.42, 0, 0.63], [0, -1.69, 0], [0.5, 0, -2.54]]}, {"site": "O2", "mean": -2.17, "tensor": [[-1.83, 0, 0], [0, -2.67, 0.01], [0, -0.03, -2.02]]}], "infrared_active_frequencies_cm-1": [-92, 142, 190, 198, 205, 231, 256, 264, 307, 324, 364, 370, 428, 580, 592, 637, 678], "permittivity_that_each_adds": null, "other_optical_frequencies_cm-1": [-129, -44, -32, 149, 164, 177, 209, 224, 229, 247, 254, 306, 332, 339, 363, 377, 410, 434, 528, 554, 601, 753], "highest_polar_longitudinal_frequency_cm-1": 745}, "ground_state": {"method": "r²SCAN", "program": "dft", "energy_above_hull_meV_per_atom": 79, "magnetic_order": "none"}, "notes_on_the_results": {"notes": ["The static permittivity is too unsure to count as a result. A vibration at Γ is imaginary, at 129i cm⁻¹, so in r²SCAN the crystal would distort, unless zero-point motion or heat holds it. The ions' response holds only at a minimum. Moving the atoms along the vibration at 129i cm⁻¹ would lower the space group to P2_1/c. From the electrons and the real vibrations alone, the static permittivity would be 7.88 along a, 10.9 along b and 11.7 along c, with a mean of 10.1. That leaves out a polar vibration that came out imaginary or at zero, so a real crystal's value may be far higher for a field along that vibration's dipole.", "The lowest optical vibration's kinetic energy is 62% O and 38% Ca, and the highest one's 100% O.", "By site, the lowest vibration's kinetic energy is 41% O1, 38% Ca and 21% O2.", "The structure's symmetry forbids piezoelectricity.", "The remaining notes are on the crystal's structure and ground state.", "The crystal lies 79 meV per atom above another structure of this formula, a measured one (COD 1529022) in space group Pbam."]}, "run_times": {"this_property": ["r²SCAN DFPT Γ-point phonons, permittivity and Born charges with their ground state (14 atoms, 48 k-points, further k-points of its own for the field's response): 24 s on 16 vCPUs (AMD EPYC)."]}}